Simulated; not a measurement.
{"formula": "La5Pd5Au2", "space_group": "C2/m", "property": "electric field gradients and quadrupole couplings", "method": {"name": "r²SCAN", "program": "our DFT code", "known_error": "These runs use's own PAW data, which differ from the ground state's."}, "notes": ["The gradients are for atoms at rest. Vzz is the tensor's principal value of largest size. A coupling is the size of eQVzz/h, for the isotope's tabulated quadrupole moment Q (Stone, IAEA, INDC(NDS)-0833, 2021). A site's number counts its element's sites in the structure's order.", "Spin–orbit coupling is left out, which can move the gradients at and beside Au. In our tests it moved some heavy elements' by next to nothing, and Bi's in Bi₂Se₃ by over half."], "structure": {"cell": {"a": 15.85, "b": 4.143, "c": 11.399, "beta": 127.7}, "sites": [["La", "2a", 0, 0, 0], ["La", "4i", 0.0991, 0, 0.4198], ["La", "4i", 0.1975, 0, 0.8263], ["Pd", "2d", 0, 0.5, 0.5], ["Pd", "4i", 0.2818, 0, 0.3408], ["Pd", "4i", 0.4227, 0, 0.1355], ["Au", "4i", 0.3602, 0, 0.7434]], "relaxed_in": "r²SCAN", "starting_structure": "a calculated one from the Alexandria database"}, "values": {"sites": {"La1": {"Vzz_1e21_V_per_m2": 4.95, "asymmetry": 0.27, "isotope": "139La", "quadrupole_coupling_size_MHz": 24.7, "highest_NQR_line_MHz": 5.24}, "La2": {"Vzz_1e21_V_per_m2": 7.59, "asymmetry": 0.11, "isotope": "139La", "quadrupole_coupling_size_MHz": 37.8, "highest_NQR_line_MHz": 8.09}, "La3": {"Vzz_1e21_V_per_m2": -3.28, "asymmetry": 0.6, "isotope": "139La", "quadrupole_coupling_size_MHz": 16.3, "highest_NQR_line_MHz": 3.37}, "Pd1": {"Vzz_1e21_V_per_m2": -16.9, "asymmetry": 0.24, "isotope": "105Pd", "quadrupole_coupling_size_MHz": 269, "highest_NQR_line_MHz": 79.9}, "Pd2": {"Vzz_1e21_V_per_m2": -15.6, "asymmetry": 0.6, "isotope": "105Pd", "quadrupole_coupling_size_MHz": 249, "highest_NQR_line_MHz": 70.5}, "Pd3": {"Vzz_1e21_V_per_m2": -7.9, "asymmetry": 0.53, "isotope": "105Pd", "quadrupole_coupling_size_MHz": 126, "highest_NQR_line_MHz": 36.0}, "Au": {"Vzz_1e21_V_per_m2": 31.6, "asymmetry": 0.62, "Vzz_axis": "at 89° to its shortest bond (to Pd)", "isotope": "197Au", "quadrupole_coupling_size_MHz": 417, "highest_NQR_line_MHz": 222}}}, "ground_state": {"method": "r²SCAN", "program": "our DFT code", "energy_above_hull_meV_per_atom": 47, "magnetic_order": "none"}, "notes_on_the_results": {"notes": ["By Löwdin's projections in our DFT code, Au's d orbitals hold 9.60 electrons, and dxy + dx²−y² − (dxz + dyz)/2 − dz² is 0.00, with z along the axis of Vzz. These counts move charge from anions to cations, so they compare only between sites with like neighbours, and to about 0.03 electron. A positive imbalance makes Vzz more positive, but uneven p orbitals, which aren't counted, often outweigh it.", "The gradient at Pd1, Pd2 and Pd3 is what is left of large parts that cancel. In our repeats of gradients over 0.3 × 10²¹ V/m² that passed our other checks, our DFT code's and VASP's sizes differed by over a quarter at 3 of 36 sites of Pd.", "The gradient at Au is less sure than the known error says. Those of linear gold(I) were 11 to 38% too small, and those of square-planar gold(III) up to 1.9 mm/s off, most of all where the measured one is near zero.", "At La1, La2, La3, Pd1, Pd2 and Pd3, a coarser mesh of k-points may change the gradient by up to a quarter, or by 0.04 × 10²¹ V/m² where it is small."]}, "run_times": {"this_property": ["Our DFT code, r²SCAN single point with electric field gradients (12 atoms, 675 k-points): 54 s on 16 vCPUs (Intel Xeon).", "Our DFT code, r²SCAN single point with electric field gradients on a coarser k-mesh as a check (12 atoms, 320 k-points): 2.3 min on 4 vCPUs (Intel Xeon).", "Our DFT code, r²SCAN single point (12 atoms, 320 k-points): 25 s on 16 vCPUs (AMD EPYC).", "Together these used 30 vCPU-minutes."]}}